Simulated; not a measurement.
{"formula": "Ni3AuN", "space_group": "Pmmm", "property": "Bader charges", "method": {"name": "r²SCAN, with Bader's analysis of the density", "program": "our DFT code", "known_error": "In our tests on over 100 crystals, our DFT code's and VASP's mean charges of an element differed by 0.01 e in the median, and by about 0.3 e at most, in perchlorates, where our DFT code's match a calculation with all the electrons."}, "notes": ["Sites are numbered by element in the order of the structure's list, and are given only where an element's atoms differ by 0.05 e or more.", "A Bader charge is not an oxidation state: in a salt it's usually smaller, and in an alloy it also counts how the atoms share the space.", "Our own script averages the atoms' charges, and gives any maximum of the density on a bond between two like atoms of a non-metal or metalloid to those atoms.", "Electrons between the atoms, as in an electride, count as an atom's unless the density has a maximum there.", "The values leave out spin–orbit coupling."], "structure": {"cell": {"a": 2.819, "b": 3.674, "c": 5.401}, "sites": [["Ni", "1a", 0, 0, 0], ["Ni", "2t", 0.5, 0.5, 0.2393], ["Au", "1c", 0, 0, 0.5], ["N", "1e", 0, 0.5, 0]], "relaxed_in": "r²SCAN", "starting_structure": "a calculated one from the Alexandria database"}, "values": {"mean_charges_e": {"Ni": 0.53, "Au": -0.45, "N": -1.15}, "charges_of_unlike_sites_e": {"Ni1": 0.49, "Ni2": 0.55}, "mean_basin_volumes_Å3": {"Ni": 10.0, "Au": 18.3, "N": 7.7}}, "ground_state": {"method": "r²SCAN", "program": "our DFT code", "energy_above_hull_meV_per_atom": 94, "magnetic_order": "none"}, "notes_on_the_results": {"notes": ["The remaining notes are on the crystal's structure and ground state.", "The crystal lies 94 meV per atom above another structure of this formula, one built by analogy with a form of Ni₃CuN, in space group Pm-3m."]}, "run_times": {"this_property": ["Our DFT code, r²SCAN single point with Bader charges (5 atoms, 1,540 k-points): 43 s on 4 vCPUs (Intel Xeon)."]}}